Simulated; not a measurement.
{"film": "amorphous Ga₂O₃", "defect": "one added H", "method": "Plane-wave PAW DFT in VASP 6.6.1, with the potentials In_d, Ga_d_GW, Zn, O and H, at 450 eV, in a periodic amorphous cell of about 72 metal atoms, made self-consistent at the one k-point (¼, ¼, ¼). Each run begins with a rough one in PBEsol, which in a charged cell gives a BRMIX warning, as it starts from neutral atoms. Every run is a single point at a structure that r²SCAN relaxed in our DFT code, in a cell that a learned potential had quenched. A defect's structure is a minimum from a search about one site. It needn't be the lowest there, nor its charge the stable one. The cell has one defect for about 100 O, and a uniform background cancels any charge. Its O are matched to the perfect film's by the least movement, which also names any vacant site, and a distance from the defect is from the nearest of that site and its H. The O K edge is the absorption of X-rays by one O's 1s electron, in the dipole approximation, as the mean of three polarisations. The cell is made self-consistent, without spin, with a whole 1s electron or half of one taken from that O and from the cell, in the meta-GGA r²SCAN or LAK. With that density held, the empty levels are found at four special k-points. A line's energy is its level, plus the cost in total energy of the whole hole in the same functional, plus one constant for each method, which puts crystalline ZnO's highest peak at 537.6 eV, the median of seven published spectra, which span 1.1 eV. Lines are Gaussians, 1 eV wide at half height, and there are no vibrations or excitations of a second electron. Everything is for 528 to 548 eV. The edge is where the cross-section first reaches 0.25 Mb, the mean energy is weighted by it, and a peak is a maximum that stands out by 3% of the highest. An initial-state shift is the depth of r²SCAN's 1s level with no hole, less the mean in the perfect cell. For that, the levels of the half of the atoms that lie furthest from the defect are aligned with the perfect cell's. The O is the hydroxyl's, or at a vacancy the one within 4 Å whose level the vacancy changes most, up or down. It's compared with the O at the same site of the perfect film. A film's spectrum would be the mean over all its O. The initial-state shifts aren't corrected for the charged defect's periodic images or background. In, Ga and Zn count as bonded to O within 2.65, 2.35 and 2.5 Å, and to H within 2.45, 2.2 and 2.25, and H to O within 1.3.", "film's_making": "The film is modelled by 8 cubic, periodic and stoichiometric cells of 180 atoms, with no surface and no hydrogen of their own. A learned potential cooled each from a melt, at 10 K/ps from 1,900 to 700 K, at no pressure. r²SCAN relaxed the cells to zero pressure, though a cube keeps a shear stress of about 1 GPa, and aged them: it put a vacancy (neutral, and +2) or a proton at each O, or a hydride beside each metal atom, relaxed, undid that and relaxed again, and kept any form that was over 0.04 eV lower with no O–O or metal–metal bond. A wider search can still find lower ones. A sputtered or ALD film isn't made so, and its structure may differ.", "known_errors": "At three sites in r²SCAN with a whole hole, a 3×3×3 mesh in place of the four k-points changed the cross-section by 1% on average, and moved the edge and peaks by at most 0.1 eV, though a faint peak can come or go. No larger cell was tried, and no second code has repeated a spectrum.", "lab_check": "Six measured peaks of crystalline β-Ga₂O₃, In₂O₃ and Mg(OH)₂ were compared with our nearest ones. On the scale that we had fixed beforehand, from the highest peaks of ZnO and MgO, r²SCAN's with a whole hole were 1.0 eV off on average, or 30% of the peaks' spacing, which misses our bar of 15%. That matched different peaks of MgO, so after seeing the spectra we set the scale here on ZnO alone. On it the miss is 0.5 eV (15%) with a whole hole in either functional, which is no fresh test. Half a hole does as well on the oxides, but gives no separate first peak in the hydroxide. The heights weren't checked, and we found no measured spectrum of a film like these or of a defect.", "series": "O K edges: added H atoms in amorphous Ga₂O₃", "cell": {"name": "cell 5, site 116", "atoms_with_no_defect": "Ga72 O108", "side_Å": 12.87, "film's_density_g/cm³": 5.26}, "charge": "+1", "hydrogen_is": "a hydroxyl", "atoms_within_4_Å_of_the_defect_or_described_below,_by_their_numbers_in_this_cell,_xyz_in_Å": "H 180: 0.00 0.00 0.00; O 178: -0.31 0.92 0.29; O 138: 0.48 -1.55 -0.04; Ga 15: 1.06 1.78 1.21; Ga 35: -1.84 0.59 1.46; O 90: 1.85 0.00 1.78; Ga 0: 0.68 -1.61 1.96; Ga 9: 1.20 -1.55 -1.81; O 116: -0.98 -0.92 2.40; O 173: 0.27 -0.31 -2.89; O 148: 2.66 -0.42 -1.22; O 96: -3.19 -0.51 0.65; Ga 61: 3.30 -0.49 0.49; Ga 3: -2.78 -2.11 -0.11; O 134: -2.85 2.02 0.68; Ga 25: 0.11 -3.56 0.04; O 162: 2.45 2.65 0.40; Ga 36: 0.70 1.43 -3.35; O 72: 0.03 -3.28 -1.84; O 125: -1.63 -3.33 0.64; O 156: 0.36 2.76 2.54; O 104: -3.06 0.45 -2.27; O 145: 2.18 2.04 -2.42; O 133: 1.24 -3.35 1.58; O 141: -2.70 -2.10 -1.91; O 140: -1.93 1.58 3.04", "O": "atom 178", "is": "a hydroxyl's O", "neighbours_(and_how_many_O_each_metal_has)": "Ga at 1.86 Å (4 O), Ga at 1.95 Å (5 O); H at 1.009 Å", "from_the_defect_Å": 1.01, "in_the_perfect_film": "Ga at 1.76 Å (4 O), Ga at 1.83 Å (5 O)", "moved_from_there_Å": 0.13, "initial-state_shift_in_r²SCAN_eV": 0.99, "of_which_the_change_from_the_perfect_film_eV": 2.08, "absorption_in_the_perfect_film": {"cross-section_in_Mb_at_every_0.5_eV_from_528_eV": {"r²SCAN, whole hole": "0.00 0.00 0.00 0.00 0.01 0.09 0.24 0.35 0.46 0.59 0.70 0.76 0.85 0.90 0.89 0.82 0.76 0.78 0.73 0.66 0.69 0.69 0.52 0.45 0.48 0.45 0.38 0.36 0.39 0.40 0.35 0.31 0.33 0.37 0.38 0.40 0.40 0.37 0.38 0.40 0.39", "r²SCAN, half a hole": "0.00 0.00 0.00 0.00 0.02 0.07 0.16 0.26 0.40 0.54 0.59 0.62 0.71 0.87 1.02 1.00 0.96 1.01 0.98 0.91 0.91 0.81 0.66 0.65 0.64 0.57 0.49 0.49 0.53 0.48 0.40 0.37 0.41 0.43 0.45 0.46 0.42 0.42 0.44 0.43 0.40", "LAK, whole hole": "0.00 0.00 0.00 0.00 0.02 0.11 0.25 0.34 0.44 0.58 0.70 0.76 0.83 0.88 0.88 0.85 0.81 0.76 0.67 0.61 0.65 0.65 0.52 0.44 0.47 0.44 0.38 0.35 0.37 0.39 0.36 0.32 0.32 0.35 0.37 0.38 0.37 0.35 0.36 0.38 0.37"}, "peaks_in_eV_(and_Mb)": {"r²SCAN, whole hole": "534.6 (0.91), 538.2 (0.71), 540.1 (0.48), 542.3 (0.41), 545.7 (0.40)", "r²SCAN, half a hole": "535.1 (1.04), 536.6 (1.01), 542.0 (0.53), 545.3 (0.46), 547.1 (0.45)", "LAK, whole hole": "534.7 (0.89), 538.3 (0.67), 540.1 (0.47), 542.4 (0.39), 545.6 (0.38)"}, "edge_eV": {"r²SCAN, whole hole": 531.04, "r²SCAN, half a hole": 531.45, "LAK, whole hole": 531.01}, "mean_energy_eV": {"r²SCAN, whole hole": 538.32, "r²SCAN, half a hole": 538.69, "LAK, whole hole": 538.27}}, "absorption_with_the_defect": {"cross-section_in_Mb_at_every_0.5_eV_from_528_eV": {"r²SCAN, whole hole": "0.00 0.00 0.00 0.00 0.00 0.00 0.00 0.00 0.00 0.02 0.11 0.22 0.29 0.44 0.60 0.72 0.81 0.92 1.07 1.18 1.15 1.20 1.39 1.30 1.03 0.87 0.71 0.65 0.71 0.64 0.42 0.31 0.32 0.34 0.34 0.34 0.32 0.29 0.29 0.29 0.31", "r²SCAN, half a hole": "0.00 0.00 0.00 0.00 0.00 0.00 0.00 0.00 0.00 0.03 0.08 0.16 0.26 0.39 0.48 0.52 0.58 0.71 0.95 1.08 0.93 0.90 1.10 1.31 1.40 1.21 0.91 0.90 1.16 1.21 0.82 0.56 0.52 0.50 0.49 0.46 0.40 0.37 0.35 0.36 0.37", "LAK, whole hole": "0.00 0.00 0.00 0.00 0.00 0.00 0.00 0.00 0.00 0.02 0.11 0.20 0.26 0.40 0.57 0.72 0.82 0.93 1.08 1.21 1.19 1.17 1.28 1.21 0.99 0.87 0.73 0.63 0.65 0.64 0.45 0.32 0.31 0.33 0.34 0.35 0.32 0.28 0.29 0.30 0.31"}, "peaks_in_eV_(and_Mb)": {"r²SCAN, whole hole": "539.1 (1.41), 542.1 (0.72)", "r²SCAN, half a hole": "537.4 (1.08), 539.9 (1.40), 542.3 (1.26)", "LAK, whole hole": "537.6 (1.22), 539.1 (1.29), 542.2 (0.67), 545.4 (0.35)"}, "edge_eV": {"r²SCAN, whole hole": 533.75, "r²SCAN, half a hole": 533.95, "LAK, whole hole": 533.93}, "mean_energy_eV": {"r²SCAN, whole hole": 539.58, "r²SCAN, half a hole": 540.38, "LAK, whole hole": 539.59}}, "change_from_the_perfect_film_eV": {"edge": {"r²SCAN, whole hole": 2.71, "r²SCAN, half a hole": 2.5, "LAK, whole hole": 2.92}, "mean energy": {"r²SCAN, whole hole": 1.26, "r²SCAN, half a hole": 1.68, "LAK, whole hole": 1.32}}, "run_times": ["r²SCAN ground state, with core levels and field gradients, in VASP, 2 runs (180 to 181 atoms): 621 to 764 s each on 16 vCPUs (AMD EPYC, Intel Xeon).", "r²SCAN single point with a core hole, and its absorption at that density, in VASP, 2 runs (180 to 181 atoms): 1,977 to 2,151 s each on 16 vCPUs (AMD EPYC).", "r²SCAN single point with half a core hole, and its absorption at that density, in VASP, 2 runs (180 to 181 atoms): 1,784 to 1,861 s each on 16 vCPUs (Intel Xeon).", "LAK single point with a core hole, and its absorption at that density, in VASP, 2 runs (180 to 181 atoms): 2,217 to 2,525 s each on 16 vCPUs (Intel Xeon).", "LAK ground state, with core levels and field gradients, in VASP, 2 runs (180 to 181 atoms): 733 to 895 s each on 16 vCPUs (AMD EPYC)."]}